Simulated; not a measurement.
{"material": "amorphous C₅₇Si₂₈O₁₀H₅ at 2.458 g/cm³", "family": "covalent amorphous films", "design": {"base": "C", "second": "O", "second_percent": 10, "third": "Si", "third_percent": 28, "fourth": "H", "fourth_percent": 5, "packing": 90}, "nominal_atomic_percent": {"C": 57.0, "H": 5.0, "O": 10.0, "Si": 28.0}, "method": "One cell of this glass, which learned potentials quenched from the melt and DFT then relaxed. One cell's values scatter about the glass's. Springs hindered gas molecules from forming while it was hot, and O from bonding to C or H. The density is an input. So fast a quench leaves far more dangling bonds than a real film has, and the composition may really crystallise or unmix. VASP then calculated the cells in r²SCAN+rVV10 at one k-point, without spin. A cell counts as relaxed if no force is over 0.15 eV/Å. A learned potential proposes how the ions follow a strain or a field, and directions in which it slides are pinned. That can leave one cell's modulus a fifth too high. The moduli are Voigt's averages, an upper bound. Neighbours are counted within 0.4 Å of the sum of their covalent radii but not across four-membered rings, and their means are over the atoms other than hydrogen. The mean bond length averages each kind of bond's median, and leaves out bonds to hydrogen. The formation energy is from the elements' crystals and molecules, whose runs had their own cutoff and k-meshes, with no correction. The electrons' responses are plain r²SCAN's. The spectrum is of independent electrons on a finer mesh, with the empty bands raised by HSE06's shift. The index is at 633 nm, from ε∞ in a finite field, with that spectrum's dispersion. A defect's absorption can pull a cell's index below √ε∞.", "check_against_measurements": {"summary": "Against measurements on deposited films, at their measured densities, this method's mean error, and its root-mean-square error in a change, were: Young's modulus 15% high and 31% (9 cases, and 4 with no value); index 31% high and 76% (10 cases, and 7 with no value); dielectric constant κ 4% low and 23% (13 cases, and 1 with no value). Over amorphous materials of all sorts, they were 1% high and 2% for 50 bond lengths, and 1% high and 13% for 53 coordination numbers. The index did no better than predicting no change. No formation energy or thermal conductivity was compared.", "properties": {"Young's modulus": {"bar": "missed, with an error in a change of 31%, against a bar of 22% and 143% for predicting no change", "least_change_taken_as_resolved": "37%"}, "dielectric constant κ": {"bar": "missed, with an error in a change of 23%, against a bar of 15% and 40% for predicting no change", "least_change_taken_as_resolved": "27%"}, "mean bond length": {"bar": "missed, with an error in a change of 2.7% among films, against a bar of 2% and 22% for predicting no change", "least_change_taken_as_resolved": "4%"}, "mean coordination number": {"bar": "missed, with an error in a change of 13% (15% among films), against a bar of 10% and 69% for predicting no change", "least_change_taken_as_resolved": "17%"}}, "failed": {"refractive index": "an error in a change of 76%, against a bar of 3.5% and 18% for predicting no change"}}, "atoms_in_the_cell": {"C": 59, "H": 6, "O": 10, "Si": 29}, "density_g_per_cm3": 2.458, "youngs_modulus_gpa": 186.198, "mean_coordination": 3.347, "mean_bond_length_angstrom": 1.735, "formation_energy_ev_per_atom": -0.024, "pressure_gpa": -0.326, "bulk_modulus_gpa": 123.238, "shear_modulus_gpa": 74.588, "hse06_gap_between_levels_at_gamma_ev": 0.469, "failures": ["It gave no response to a field. Its gap in r²SCAN is under 0.25 eV, which is too narrow for a finite field."], "structure_from_the_learned_potential": {"cubic_cell_side_angstrom": 10.45, "positions_angstrom": {"C": [[4.643, 6.457, 10.303], [7.576, 2.259, 6.784], [5.201, 8.975, 3.853], [9.95, 7.097, 4.638], [7.847, 6.015, 4.268], [6.501, 5.141, 6.048], [4.006, 3.005, 9.676], [2.244, 9.488, 3.914], [6.301, 3.81, 5.247], [8.844, 6.824, 3.711], [1.183, 10.26, 0.382], [3.504, 2.245, 6.806], [7.07, 10.166, 4.558], [0.222, 8.728, 2.91], [4.992, 0.092, 8.785], [4.347, 2.149, 3.933], [4.451, 7.963, 6.042], [6.304, 9.745, 3.443], [8.124, 6.974, 7.86], [3.543, 7.648, 1.653], [3.998, 7.741, 0.363], [5.579, 8.21, 8.285], [8.351, 6.895, 6.499], [2.963, 5.465, 6.434], [7.217, 2.615, 5.524], [6.759, 9.831, 7.034], [6.264, 5.044, 7.563], [5.264, 8.818, 5.274], [7.258, 5.908, 8.472], [6.429, 9.606, 5.724], [4.418, 10.428, 1.398], [3.407, 1.196, 3.749], [5.75, 9.649, 8.098], [9.313, 7.811, 5.838], [8.585, 8.136, 10.231], [8.733, 7.365, 2.438], [2.823, 0.227, 4.725], [3.207, 5.737, 4.126], [7.589, 6.978, 1.656], [6.935, 5.334, 3.378], [9.984, 10.273, 9.031], [8.917, 8.028, 8.727], [7.495, 7.493, 0.324], [3.393, 4.822, 5.13], [9.661, 8.362, 1.975], [8.083, 10.29, 7.503], [1.23, 9.684, 2.814], [6.744, 5.954, 2.113], [1.616, 10.378, 1.701], [4.799, 7.531, 7.367], [10.403, 9.742, 10.38], [1.722, 8.309, 4.667], [8.954, 9.507, 8.314], [0.51, 7.981, 4.089], [6.306, 4.156, 3.776], [9.557, 8.815, 0.615], [2.195, 0.275, 9.807], [8.346, 1.225, 7.41], [7.689, 5.953, 5.648]], "H": [[10.355, 6.155, 5.002], [2.92, 3.03, 7.314], [8.814, 8.709, 5.464], [10.101, 8.144, 6.506], [5.689, 5.762, 5.621], [3.684, 10.273, 5.282]], "O": [[9.614, 3.504, 3.823], [0.841, 6.676, 10.273], [0.513, 6.207, 7.704], [1.425, 8.506, 8.234], [0.701, 1.874, 5.738], [1.431, 3.109, 3.52], [2.422, 2.403, 1.245], [0.481, 4.446, 5.846], [0.412, 4.503, 1.42], [9.914, 1.989, 1.771]], "Si": [[6.227, 7.018, 9.559], [1.34, 10.173, 8.226], [6.218, 0.281, 1.895], [4.341, 5.734, 7.668], [2.928, 7.087, 5.376], [0.439, 3.206, 4.841], [3.476, 4.926, 9.603], [2.349, 2.224, 10.044], [6.712, 3.261, 8.098], [3.94, 9.777, 10.167], [1.308, 4.881, 7.194], [5.608, 2.776, 2.762], [7.646, 2.738, 10.38], [4.386, 3.208, 5.394], [7.554, 1.421, 4.156], [0.162, 3.289, 2.467], [8.562, 4.462, 9.224], [2.064, 1.047, 6.238], [3.788, 9.08, 2.718], [5.23, 5.373, 1.261], [9.387, 1.648, 8.867], [1.576, 5.421, 0.647], [4.738, 1.946, 8.293], [5.399, 3.215, 0.481], [0.398, 7.356, 8.827], [0.514, 3.396, 8.935], [3.004, 1.048, 1.986], [3.248, 5.916, 2.313], [8.233, 1.697, 1.942]]}}, "structure_relaxed_by_dft": {"cubic_cell_side_angstrom": 10.45, "positions_angstrom": {"C": [[4.623, 6.476, 10.248], [7.552, 2.234, 6.77], [5.215, 8.946, 3.85], [9.947, 7.092, 4.641], [7.829, 6.014, 4.27], [6.506, 5.129, 6.056], [3.968, 3.041, 9.646], [2.237, 9.495, 3.92], [6.324, 3.79, 5.237], [8.828, 6.827, 3.711], [1.174, 10.296, 0.411], [3.498, 2.255, 6.793], [7.12, 10.093, 4.578], [0.212, 8.757, 2.927], [4.968, 0.128, 8.785], [4.362, 2.115, 3.917], [4.44, 7.948, 6.042], [6.327, 9.713, 3.453], [8.168, 6.946, 7.876], [3.478, 7.667, 1.623], [3.973, 7.768, 0.343], [5.578, 8.236, 8.276], [8.368, 6.87, 6.516], [3.028, 5.438, 6.412], [7.201, 2.569, 5.495], [6.75, 9.805, 7.056], [6.267, 5.06, 7.58], [5.27, 8.789, 5.274], [7.29, 5.88, 8.493], [6.429, 9.552, 5.734], [4.428, 10.43, 1.413], [3.407, 1.176, 3.772], [5.731, 9.678, 8.104], [9.322, 7.8, 5.846], [8.588, 8.14, 10.233], [8.712, 7.383, 2.444], [2.811, 0.211, 4.76], [3.19, 5.732, 4.091], [7.551, 7.011, 1.658], [6.905, 5.344, 3.376], [9.998, 10.27, 9.041], [8.947, 8.004, 8.744], [7.469, 7.532, 0.329], [3.42, 4.816, 5.085], [9.645, 8.377, 1.985], [8.071, 10.262, 7.526], [1.217, 9.71, 2.835], [6.715, 5.98, 2.108], [1.6, 10.427, 1.716], [4.762, 7.566, 7.375], [10.386, 9.769, 10.396], [1.72, 8.299, 4.657], [8.955, 9.484, 8.32], [0.5, 7.99, 4.098], [6.29, 4.15, 3.766], [9.555, 8.822, 0.624], [2.187, 0.307, 9.82], [8.305, 1.208, 7.441], [7.695, 5.938, 5.66]], "H": [[10.37, 6.146, 4.984], [2.937, 3.069, 7.291], [8.814, 8.706, 5.491], [10.13, 8.128, 6.497], [5.698, 5.733, 5.604], [3.688, 10.241, 5.286]], "O": [[9.633, 3.52, 3.8], [0.808, 6.669, 10.268], [0.599, 6.218, 7.684], [1.455, 8.524, 8.268], [0.685, 1.879, 5.741], [1.45, 3.081, 3.509], [2.434, 2.427, 1.268], [0.545, 4.452, 5.817], [0.42, 4.507, 1.405], [9.936, 1.987, 1.746]], "Si": [[6.228, 7.028, 9.529], [1.318, 10.193, 8.253], [6.221, 0.307, 1.938], [4.361, 5.759, 7.682], [2.936, 7.073, 5.363], [0.45, 3.205, 4.828], [3.437, 4.937, 9.573], [2.332, 2.242, 10.065], [6.734, 3.257, 8.062], [3.929, 9.788, 10.17], [1.376, 4.887, 7.166], [5.653, 2.716, 2.737], [7.64, 2.793, 0.03], [4.395, 3.196, 5.364], [7.573, 1.35, 4.153], [0.187, 3.28, 2.449], [8.545, 4.469, 9.26], [2.046, 1.05, 6.259], [3.804, 9.074, 2.713], [5.215, 5.394, 1.227], [9.319, 1.64, 8.916], [1.58, 5.443, 0.645], [4.733, 1.972, 8.27], [5.35, 3.224, 0.479], [0.421, 7.358, 8.809], [0.444, 3.403, 8.892], [3.033, 1.061, 2.0], [3.26, 5.918, 2.286], [8.262, 1.671, 1.96]]}}, "run_times": ["melt and quenches on learned NEPs in LAMMPS, and an anneal on PET-MAD-S 1.6, 6 runs (103 to 105 atoms): 4,299 to 12,293 s each on 4 vCPUs (AMD EPYC).", "r²SCAN+rVV10 relaxation in VASP, 5 runs (103 to 104 atoms): 298 to 1,053 s each on 16 vCPUs (AMD EPYC, Intel Xeon).", "r²SCAN response to a field in VASP, with no result, 3 runs: 39 to 64 s each on 16 vCPUs (AMD EPYC, Intel Xeon).", "r²SCAN+rVV10 elastic constants in VASP, 5 runs (103 to 104 atoms): 870 to 1,652 s each on 16 vCPUs (AMD EPYC, Intel Xeon).", "HSE06 levels in VASP, 4 runs (103 to 104 atoms): 62 to 260 s each on 16 vCPUs (AMD EPYC, Intel Xeon).", "r²SCAN optical spectrum in VASP, 4 runs (103 to 104 atoms): 366 to 611 s each on 16 vCPUs (AMD EPYC).", "r²SCAN response to a field in VASP (103 atoms): 1,009 s on 16 vCPUs (Intel Xeon).", "r²SCAN+rVV10 force constants in VASP (103 atoms): 841 s on 16 vCPUs (AMD EPYC)."]}